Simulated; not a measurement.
{"step": "CH2CC* → CHCC* + H*", "face": "Al₃Ta(110)", "about": "Part of a network of reactions for the thermal atomic layer deposition of Al3Ta on itself. The slab was cut from the crystal at rev-vdW-DF2's lattice (a = 3.846, c = 8.550 Å), and is 8.1 Å thick, with its lowest 57% of atoms held and Al outermost. In rev-vdW-DF2 it had the lowest surface energy of 23 endings of 9 low-index faces that aren't polar, each in its smallest cell, at chemical potentials midway between those of the film's equilibria with its two neighbouring solids. In rev-vdW-DF2's tests of this slab with Cl, CO and an adatom, a finer k-mesh than the energies' moved an energy of adsorption by up to 0.01 eV (0.7%), a wider cell (where the site was the same) by 0.01 eV (0.6%), and more held layers by 0.04 eV (2.3%), where the percentages are of those energies' mean size.", "method": "Plane-wave PAW DFT in our DFT code. rev-vdW-DF2 made the structures and vibrations, from starts that learned potentials proposed, and r²SCAN+rVV10, optB88-vdW and RPBE are single points on those structures. optB88-vdW is close kin to rev-vdW-DF2, so their agreement shows little, and RPBE has no dispersion, so it binds large fragments too weakly. A star marks what is adsorbed. Each fragment is alone in its cell on a clean face, where a film that grows is crowded and rough. Energies are electronic, with no zero-point energy unless they say so. The slab is Al66Ta18, with its lowest 48 atoms held, in a cell of 1.40 nm² by 25 Å, with a dipole correction. Its k-mesh is 2×2 shifted for structures and 3×3 for energies, which are extrapolated from a Gaussian smearing of 0.2 eV. Each energy had a search for lower electronic states. rev-vdW-DF2's also tested for a magnet, and the other methods have spin only where it found one. Wavenumbers are with the slab held still, so by the reduced mass the stretch of a bond to one of its atoms is too low, by up to about half where that atom is much the lighter. Reactants and products are each at their lowest found, and apart, from runs that aren't among those timed here. Atoms count as bonded within 1.22 times the sum of their covalent radii plus 0.1 Å, and hollows of different stacking aren't told apart.", "search": "The learned potential PET-MAD began 18 scans and 40 guesses with the bonds half made, and refined the lowest, which it also tried at 24 other places. Another learned potential climbed from 32 copies of the lowest tops. DFT tried 4 of the lowest paths, and a lower one may exist. Moves between sites and conformers are taken to be faster than the step. One calculator jumped between all these structures, which is the likely cause of any warning on its trajectory's energy.", "known_errors": ["Against 15 barriers of small molecules on Ru, Rh, Ir and NiAl, derived from measurements (three are those of functionals that match molecular beams, one of them RPBE), the mean absolute error was 0.41 eV (46% of the mean size) in rev-vdW-DF2, 0.50 (55%) in r²SCAN+rVV10, 0.35 (39%) in optB88-vdW and 0.16 (18%) in RPBE. On average rev-vdW-DF2 put the 7 from the gas 0.56 eV (77%) too low, the 5 splittings on the surface 0.29 eV (31%) too low and the 3 recombinations 0.28 eV (22%) too high. In rev-vdW-DF2, 29 differences between them of over 0.2 eV (0.87 on average) were 58% off, and 86% had the right sign. So rev-vdW-DF2 missed our pass mark (0.2 eV and 25%, with differences under 50% off and 85% right in sign). RPBE met it. Trends between faces are barely tested. No measured case had a halogen, a precursor or a large ligand, or was on Mo or a silicide.", "A random 162 steps were searched again on PET-MAD alone, about three times as hard and from another seed. In rev-vdW-DF2 its top was over 0.1 eV lower (about 14% of a typical barrier) in 24, and that much higher in 11. Only 10 of the lower ones were converged saddles that lead to the products, and those were at most 0.5 eV lower.", "As a test of the program alone, VASP made r²SCAN+rVV10 single points on the same structures for 1099 steps of smaller fragments without spin. Its barriers differed from our DFT code's by a mean 0.004 eV (0.6% of their mean size), and by at most 0.03."], "outcome": "The top is a saddle that was converged on DFT's forces, with a negative curvature along its mode. DFT relaxations from its two sides gave the structures before and after it. Those could stop at 0.05 eV/Å, so either may be a shelf and no true minimum.", "top_above_the_reactants_eV": {"rev-vdW-DF2": 1.16, "r²SCAN+rVV10": 1.23, "optB88-vdW": 1.17, "RPBE": 1.21, "range": "0.07 eV, 6% of their mean size (0.07 eV without RPBE)"}, "reaction_energy_eV": {"rev-vdW-DF2": -0.1, "r²SCAN+rVV10": -0.12, "optB88-vdW": -0.13, "RPBE": -0.07, "range": "0.06 eV, 57% of their mean size (0.03 eV without RPBE)", "signs": "agree"}, "rates": {"about": "By transition-state theory, at kT/h over the highest in free energy of the top and the two sides, with no tunnelling, diffusion or count of equivalent paths. Where two fragments meet, a constant is per site, and is to be multiplied by both coverages. The adsorbate's atoms vibrate harmonically on a rigid slab, with imaginary modes and those under 50 cm⁻¹ raised to that, which understates the entropy of what is loosely bound.", "°C": [200, 300, 400], "forward": {"rev-vdW-DF2_zero_point_change_to_the_top_eV": -0.15, "rev-vdW-DF2_prefactor_over_the_top_at_300_°C_per_s": "4.9e+12", "log10_rate_constant_per_s": {"rev-vdW-DF2": [1.9, 3.8, 5.2], "r²SCAN+rVV10": [1.2, 3.2, 4.7], "optB88-vdW": [1.7, 3.7, 5.1], "RPBE": [1.3, 3.4, 4.8], "range": [0.7, 0.6, 0.5], "range_without_RPBE": [0.7, 0.6, 0.5]}}, "backward": {"rev-vdW-DF2_zero_point_change_to_the_top_eV": -0.03, "rev-vdW-DF2_prefactor_over_the_top_at_300_°C_per_s": "1.4e+13", "log10_rate_constant_per_s": {"rev-vdW-DF2": [0.0, 2.3, 4.0], "r²SCAN+rVV10": [-0.9, 1.6, 3.3], "optB88-vdW": [-0.5, 1.9, 3.6], "RPBE": [-0.3, 2.1, 3.8], "range": [0.9, 0.7, 0.7], "range_without_RPBE": [0.9, 0.7, 0.7]}}}, "in_rev-vdW-DF2": {"apart": {"CH2CC*": "C to 2 Al and 1 Ta; C to 1 Al and 1 Ta; C to 1 Al", "CHCC*": "C to 2 Al and 1 Ta (×2); C to 2 Al", "H*": "H to 2 Al"}, "along_the_path": {"before": {"eV_against_the_top_on_the_structures_mesh": -1.15, "parting_C3–H4_Å": 1.1, "bonded": "C to 2 Al and 1 Ta; C to 1 Al and 1 Ta; C to 1 Al"}, "top": {"eV_against_the_top_on_the_structures_mesh": 0.0, "parting_C3–H4_Å": 1.66, "bonded": "C to 2 Al and 1 Ta; C to 1 Al and 1 Ta; C to 2 Al; H to 1 Al"}, "after": {"eV_against_the_top_on_the_structures_mesh": -1.28, "parting_C3–H4_Å": 2.95, "bonded": "C to 2 Al and 1 Ta (×2); C to 2 Al; H to 2 Al"}}, "at_the_top": {"bonds_to_the_slab_Å": {"C1–Al(s)": [1.96, 2.0], "C1–Ta(s)": [2.44], "C2–Ta(s)": [2.25], "C2–Al(s)": [2.4], "C3–Al(s)": [2.07, 2.23], "H4–Al(s)": [1.69]}, "own_bonds_Å": {"C1–C2": 1.36, "C2–C3": 1.41, "C3–H5": 1.1}, "bader_charge_e": -3.04, "bader_charges_e": {"C1": -1.42, "C2": -0.51, "C3": -0.77, "H4": -0.39, "H5": 0.05}, "work_function_eV": {"clean": 4.01, "with_it": 4.13}, "d_band_centre_of_the_bonded_atoms_when_clean_eV": 0.47, "largest_move_of_a_slab_atom_Å": 0.16, "wavenumbers_cm-1": "1071i 206 280 330 348 416 481 525 636 912 942 1059 1478 1545 2974", "structure_Å": "C1 0.00 0.00 0.91; C2 -0.02 -1.36 0.96; C3 0.03 -2.59 1.63; H4 1.64 -2.97 1.73; H5 -0.04 -2.66 2.73; Ta(s) 0.08 -1.08 -1.27; Al(s) -1.41 1.09 0.09; Al(s) 1.51 1.04 0.12; Al(s) -1.28 -3.24 0.16; Al(s) 1.48 -3.26 0.07"}}, "run_times": ["a search for a fragment's poses with the learned potential PET-MAD (89 atoms): 597 s on 16 vCPUs (Intel Xeon).", "a search for a step's saddles with the learned potential PET-MAD (89 atoms): 507 s on 16 vCPUs (Intel Xeon).", "rev-vdW-DF2 search for a saddle and its ends in our DFT code, with the learned potential PET-MAD choosing the steps, 2 runs (89 atoms): 711 to 1,126 s each on 16 vCPUs (Intel Xeon).", "rev-vdW-DF2 relaxation of a slab in our DFT code (84 atoms): 35 s on 16 vCPUs (AMD EPYC).", "rev-vdW-DF2 single point on a slab in our DFT code, with a search for lower electronic states, 3 runs (84 to 89 atoms): 18 to 495 s each on 16 vCPUs (AMD EPYC, Intel Xeon).", "r²SCAN+rVV10 single point on a slab in our DFT code, with a search for lower electronic states, 2 runs (84 to 89 atoms): 126 to 173 s each on 16 vCPUs (AMD EPYC).", "optB88-vdW single point on a slab in our DFT code, with a search for lower electronic states, 2 runs (84 to 89 atoms): 29 to 94 s each on 16 vCPUs (AMD EPYC, Intel Xeon).", "RPBE single point on a slab in our DFT code, with a search for lower electronic states, 2 runs (84 to 89 atoms): 28 to 162 s each on 16 vCPUs (AMD EPYC, Intel Xeon).", "searches for saddles and their ends with a learned potential, and not DFT (89 atoms): 14 s on one shared H100.", "rev-vdW-DF2 force constants of an adsorbate by finite differences in our DFT code (89 atoms): 1,496 s on 16 vCPUs (Intel Xeon)."]}